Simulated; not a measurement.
{"series": "The resistance of the Σ53 (720)[001] symmetric tilt boundary in cubic conductors", "what_changes": "the conductor, and with it any crystal structure and the boundary's lowest form, such as which element lies on its plane", "about": "These values are gathered from the members' own records, and the series may have further members that aren't given here. A pair of members is compared in the methods that have both. The methods disagree on it if two put it in opposite orders, each by more than any stated margin, and it's otherwise too close to tell if one is within that margin. Signs are counted likewise. A percentage is null where the mean size is within the margin. Agreement between methods doesn't show that they're right.", "quantities": [{"quantity": "the specific resistance at 300 K, in fΩ m²", "methods_and_checks": [{"for": ["Cu (fcc)", "Al (fcc)", "Rh (fcc)"], "about": "Landauer transmission from plane-wave DFT, in r²SCAN, PBEsol and LAK (the meta-GGA of Lebeda, Aschebrock and Kümmel), across one flat, ordered boundary that r²SCAN relaxed from potentials' proposals. The resistance leaves out the perfect crystals' ballistic one. This method missed its lab check. As a share of what measured polycrystals show for each boundary crossed, which is itself uncertain by up to twofold, the median resistance of clean coincidence boundaries was about 90% in Al, 20% in Cu and 20% in Ni. Against less certain measurements it was about 50% in Au and 80% in Mo. Aluminium's coherent twin resisted 9 times as much as in its one measurement, in each of two programs. Earlier studies by this method missed too, as real boundaries in bulk metals resisted more than the calculated ones."}, {"for": ["Ir (fcc)"], "about": "Landauer transmission from plane-wave DFT, in r²SCAN, PBEsol, LAK (the meta-GGA of Lebeda, Aschebrock and Kümmel) and PBEsol+SOC (with spin–orbit coupling), across one flat, ordered boundary that r²SCAN relaxed from potentials' proposals. The resistance leaves out the perfect crystals' ballistic one. This method missed its lab check. As a share of what measured polycrystals show for each boundary crossed, which is itself uncertain by up to twofold, the median resistance of clean coincidence boundaries was about 90% in Al, 20% in Cu and 20% in Ni. Against less certain measurements it was about 50% in Au and 80% in Mo. Aluminium's coherent twin resisted 9 times as much as in its one measurement, in each of two programs. Earlier studies by this method missed too, as real boundaries in bulk metals resisted more than the calculated ones."}], "members": [{"member": "Cu (fcc)", "r²SCAN": 0.139, "PBEsol": 0.138, "LAK": 0.143}, {"member": "Al (fcc)", "r²SCAN": 0.326, "PBEsol": 0.295, "LAK": 0.332}, {"member": "Ir (fcc)", "note": "In the transmission's longer slab r²SCAN leaves a force of 0.19 eV/Å on a relaxed atom.", "r²SCAN": 0.808, "PBEsol": 0.801, "LAK": 0.844, "PBEsol+SOC": 0.831}, {"member": "Rh (fcc)", "note": "In the transmission's longer slab r²SCAN leaves a force of 0.12 eV/Å on a relaxed atom.", "r²SCAN": 0.458, "PBEsol": 0.469, "LAK": 0.441}], "agreement": {"margin": 0.02, "all methods": {"on_each_member's_sign": {"agree": 4, "disagree": 0}, "on_each_pair's_order": {"agree": 6, "disagree": 0}}, "PBEsol against r²SCAN": {"on_each_member's_sign": {"agree": 4, "disagree": 0}, "on_each_pair's_order": {"agree": 6, "disagree": 0}, "mean_difference": -0.007, "mean_absolute_difference_as_percent_of_the_mean_size": 2.9, "mean_absolute_difference_in_changes_between_members_as_percent_of_their_mean_size": 6.2}, "LAK against r²SCAN": {"on_each_member's_sign": {"agree": 4, "disagree": 0}, "on_each_pair's_order": {"agree": 6, "disagree": 0}, "mean_difference": 0.00725, "mean_absolute_difference_as_percent_of_the_mean_size": 3.6, "mean_absolute_difference_in_changes_between_members_as_percent_of_their_mean_size": 7.5}}}]}